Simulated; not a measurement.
{"formula": "BaAuBi3", "space_group": "Pmn2_1", "property": "electric field gradients and quadrupole couplings", "method": {"name": "r²SCAN+rVV10", "program": "dft", "known_error": "These runs use's own PAW data, which differ from the ground state's."}, "notes": ["Spin–orbit coupling is left out, which can move the gradients at and beside Au and Bi. In our tests it moved some heavy elements' by next to nothing, and Bi's in Bi₂Se₃ by over half."], "caution": "Some of these results are doubtful; see the notes after them.", "structure": {"cell": {"a": 6.807, "b": 6.961, "c": 6.82}, "sites": [["Ba", "2a", 0, 0.2391, 0], ["Au", "2a", 0, 0.6183, 0.3318], ["Bi", "2a", 0, 0.9052, 0.6233], ["Bi", "4b", 0.2463, 0.2914, 0.4895]], "relaxed_in": "r²SCAN+rVV10", "starting_structure": "a calculated one from the Alexandria database"}, "values": {"sites": {"Ba": {"Vzz_1e21_V_per_m2": 6.23, "asymmetry": 0.37, "isotope": "137Ba", "quadrupole_coupling_size_MHz": 35.6, "highest_NQR_line_MHz": 18.2}, "Au": {"Vzz_1e21_V_per_m2": 7.94, "asymmetry": 0.83, "isotope": "197Au", "quadrupole_coupling_size_MHz": 105, "highest_NQR_line_MHz": 58.3}, "Bi1": {"Vzz_1e21_V_per_m2": 73.0, "asymmetry": 0.6, "Vzz_axis": "at 83° to its shortest bond (to Au)", "isotope": "209Bi", "quadrupole_coupling_size_MHz": 745, "highest_NQR_line_MHz": 120}, "Bi2": {"Vzz_1e21_V_per_m2": 40.8, "asymmetry": 0.32, "Vzz_axis": "at 58° to its shortest bond (to Au)", "isotope": "209Bi", "quadrupole_coupling_size_MHz": 417, "highest_NQR_line_MHz": 68.8}}}, "ground_state": {"method": "r²SCAN+rVV10", "program": "dft", "energy_above_hull_meV_per_atom": 98, "magnetic_order": "none"}, "notes_on_the_results": {"notes": ["The gradients are for atoms at rest. Vzz is the tensor's principal value of largest size. A coupling is the size of eQVzz/h, for the isotope's tabulated quadrupole moment Q (Stone, IAEA, INDC(NDS)-0833, 2021, and for Bi arXiv:2503.19488). A site's number counts its element's sites in the structure's order.", "By Löwdin's projections in the DFT code, Bi1's p orbital along the axis of Vzz holds 0.86 electrons, and the two across it 1.20 each on average; Bi2's p orbital along the axis of Vzz holds 0.98 electrons, and the two across it 1.17 each on average. These counts move charge from anions to cations, so they compare only between sites with like neighbours, and to about 0.03 electron. In our tests such counts followed large changes of a gradient, but not always those of about 10%.", "The gradient at Au is less sure than the known error says. Those of linear gold(I) were 11 to 38% too small, and those of square-planar gold(III) up to 1.9 mm/s off, most of all where the measured one is near zero.", "At Ba and Au, a coarser mesh of k-points may change the gradient by up to a quarter, or by 0.04 × 10²¹ V/m² where it is small.", "Where the asymmetry is near 1, Vzz's sign and axis say little."]}, "run_times": {"this_property": ["r²SCAN+rVV10 single point with electric field gradients (10 atoms, 1,152 k-points): 2.6 min on 4 vCPUs (Intel Xeon).", "r²SCAN+rVV10 single point with electric field gradients on a coarser k-mesh as a check (10 atoms, 588 k-points): 2.5 min on 4 vCPUs (Intel Xeon).", "r²SCAN+rVV10 single point (10 atoms, 250 k-points): 28 s on 16 vCPUs (Intel Xeon).", "Together these used 28 vCPU-minutes."]}}